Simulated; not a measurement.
{"formula": "CsAu2F7", "space_group": "C2/c", "property": "Seebeck coefficient against doping and temperature", "of": {"carriers": "holes"}, "method": {"name": "Boltzmann equation at a constant relaxation time, on HSE06's bands with spin–orbit coupling, as our own script fitted them to its levels and r²SCAN's", "program": "The DFT code and BoltzTraP2 26.3.1", "known_error": "In our only tests with gaps over 1 eV in r²SCAN, on three oxides and TiCoSb, whose gaps reach 2.2 eV, it fell short of all 14 measured coefficients, typically by a third."}, "notes": ["BoltzTraP2 interpolated the bands from 198 k-points that symmetry leaves distinct, and misses further points near the edges by about 4 meV.", "Each mass is that of one parabolic band with as many holes and the same conductivity or Seebeck coefficient.", "The values without an axis are for grains of all orientations side by side. In so low a symmetry the axes are the conductivity's principal ones, which are found anew at each doping and temperature.", "While one sign of carrier conducts, the coefficient depends on how the relaxation time changes with energy, and not on its length. The second set of values has scattering in proportion to the density of states, which in doped crystals missed measurements by more, nearly always falling short, and sometimes had the wrong sign.", "Doping only moves the Fermi level in the static crystal's bands, which is crude at 10²¹ per cm³. Phonon drag and polarons are left out, and whether the crystal can be so doped or so heated isn't calculated.", "The remaining notes are on the crystal's structure and ground state.", "In our tests on compounds of Rh, Ir, Pd, Pt or Au with oxygen or a halogen, the gap in r²SCAN was typically 30 to 50% narrower than HSE06's, which may itself be too wide.", "With spin–orbit coupling a gap in r²SCAN is usually too narrow, so it needn't be nearer the real one than the gap without."], "caution": "Some of these results are doubtful; see the notes after them.", "values": {"net_doping_per_cm3": [1e+18, 1e+19, 1e+20, 1e+21], "seebeck_coefficient_microvolt_per_K": {"300 K": [706, 508, 311, 125], "600 K": [773, 575, 377, 180], "900 K": [806, 607, 409, 210]}, "seebeck_coefficient_with_scattering_by_density_of_states_microvolt_per_K": {"300 K": [647, 448, 252, 68], "600 K": [730, 532, 334, 138], "900 K": [774, 575, 377, 179]}, "seebeck_coefficient_by_axis_microvolt_per_K": {"best conducting": {"300 K": [717, 519, 322, 140], "600 K": [782, 584, 385, 187], "900 K": [808, 610, 412, 211]}, "second": {"300 K": [699, 500, 303, 111], "600 K": [765, 566, 368, 171], "900 K": [802, 603, 405, 207]}, "third": {"300 K": [689, 490, 293, 102], "600 K": [762, 563, 365, 170], "900 K": [805, 607, 408, 212]}}, "conductivity_over_relaxation_time_1e18_per_ohm_m_s": {"300 K": [0.0035, 0.034, 0.34, 2.7], "600 K": [0.0018, 0.018, 0.18, 1.5], "900 K": [0.0012, 0.012, 0.12, 1.0]}, "conductivity_over_relaxation_time_by_axis_1e18_per_ohm_m_s": {"best conducting": {"300 K": [0.0049, 0.049, 0.48, 4.0], "600 K": [0.0029, 0.028, 0.28, 2.5], "900 K": [0.0019, 0.019, 0.19, 1.7]}, "second": {"300 K": [0.0039, 0.039, 0.38, 2.9], "600 K": [0.0019, 0.019, 0.19, 1.6], "900 K": [0.0012, 0.012, 0.12, 1.0]}, "third": {"300 K": [0.0015, 0.015, 0.15, 1.1], "600 K": [0.00071, 0.0071, 0.069, 0.57], "900 K": [0.00044, 0.0044, 0.044, 0.39]}}, "fermi_level_below_the_valence_band_top_eV": {"300 K": [-0.16, -0.1, -0.04, 0.04], "600 K": [-0.38, -0.26, -0.14, -0.01], "900 K": [-0.62, -0.44, -0.26, -0.07]}, "conductivity_mass_in_electron_masses": {"300 K": [8.2, 8.2, 8.4, 11], "600 K": [15, 16, 16, 18], "900 K": [24, 24, 24, 27]}, "seebeck_mass_in_electron_masses": {"300 K": [5.2, 5.2, 5.2, 4.7], "600 K": [4.4, 4.4, 4.3, 4.0], "900 K": [3.7, 3.7, 3.7, 3.5]}, "highest_power_factor_over_relaxation_time_1e10_W_per_m_K2_s": {"300 K": 4.8, "600 K": 5.0, "900 K": 4.6}, "doping_at_that_power_factor_per_cm3": {"300 K": 5e+20, "600 K": 8e+20, "900 K": 1e+21}, "seebeck_coefficient_at_that_power_factor_microvolt_per_K": {"300 K": 181, "600 K": 196, "900 K": 210}, "gap_of_these_bands_eV": 3.9}, "structure": {"cell": {"a": 11.452, "b": 10.803, "c": 7.464, "beta": 125.14}, "sites": [["Cs", "4e", 0, 0.193, 0.25], ["Au", "8f", 0.1868, 0.3999, 0.8533], ["F", "4e", 0, 0.6805, 0.25], ["F", "8f", 0.1322, 0.0333, 0.0486], ["F", "8f", 0.1421, 0.453, 0.4478], ["F", "8f", 0.2328, 0.2509, 0.7628]], "relaxed_in": "r²SCAN", "starting_structure": "a calculated one from the Materials Project"}, "ground_state": {"method": "r²SCAN", "program": "dft", "energy_above_hull_meV_per_atom": 0, "magnetic_order": "none"}, "notes_on_the_results": {"notes": ["The holes are so heavy that they may hop rather than move in bands, which the calculation assumes.", "The bands are r²SCAN's, corrected by a fit to HSE06's own levels at 36 k-points. Near the edges the fit misses a point that is left out of it by about 3 meV, on average.", "The bands have a gap of 3.90 eV, against a gap of 2.27 eV in r²SCAN with spin–orbit coupling.", "Within 0.3 eV of their top, the valence bands have maxima at Γ (one valley), at the zone-boundary point k = (0.5, 0.5, 0) (one valley, 0.11 eV lower), at a point near k = (0.47, 0.67, −0.35) (2 valleys, 0.22 eV lower) and at a point near k = (0, 0.43, 0.5) (2 valleys, 0.26 eV lower). Here k is in the reciprocal axes of the conventional cell. Valleys with a barrier of under 15 meV between them count as one.", "The highest power factor is sought among the dopings of 10¹⁷ to 10²¹ per cm³ that give the coefficient the carriers' own sign, and leave the Fermi level within 0.5 eV of the gap. At 900 K it is still rising at one of those limits."]}, "run_times": {"this_property": ["r²SCAN+SOC single point with band energies, 7 runs (20 atoms, 3×3×3 k-mesh): from 14 s (bands at 7 k-points) to 53 s (bands at 79 k-points) on 16 vCPUs, summing to 3.3 min.", "Gaussian-process model of a hybrid's correction to the bands, 3 runs: 1 to 2 s each on 4 vCPUs (AMD EPYC), summing to 5 s.", "HSE06+SOC single point with band energies, 4 runs (20 atoms, 12 k-points, light settings): from 95 s (bands at 6 k-points) to 2.3 min (bands at 9 k-points) on 32 vCPUs (Intel Xeon), summing to 8.0 min.", "BoltzTraP2, band interpolation and Boltzmann transport (20 atoms, 16 bands, 198 irreducible k-points): 5 s on 4 vCPUs (AMD EPYC).", "BoltzTraP2, band interpolation and search for valleys (20 atoms, 16 bands, 198 irreducible k-points): 2 s on 4 vCPUs (AMD EPYC).", "Together these used 5.1 vCPU-hours."]}}